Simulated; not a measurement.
{"series": "C on the Si site of 4H-SiC in a stack of SiO₂ on 4H-SiC(1-100), by its depth at interface 1, 4H-SiC(1-100) under SiO₂", "what_changes": "its depth, and with it the local bonds and strain, and the potential of any built-in field, which in a glass is an accident of this small cell", "about": "These values are gathered from the members' own records, and the series may have further members that aren't given here. A pair of members is compared in the methods that have both. The methods disagree on it if two put it in opposite orders, each by more than any stated margin, and it's otherwise too close to tell if one is within that margin. Signs are counted likewise. A percentage is null where the mean size is within the margin. Agreement between methods doesn't show that they're right.", "quantities": [{"quantity": "the formation energy of charge 0, in eV, with atoms exchanged with their elements", "methods_and_checks": ["Plane-wave PAW DFT, with waves that fade out about a cutoff of 510 eV and end at 561, the one k-point (¼, ¼, ¼) and 0.01 eV of Gaussian smearing. The meta-GGA r²SCAN and the screened hybrid HSE06 each relaxed all the atoms, at a fixed lattice. Each cell is a periodic stack of 200 to 350 atoms or so, and a charge's images are corrected for in a model of layered dielectrics. Each charge has the lowest form that a search found near that site with the charge kept at the defect. Where a level lies outside the stack's gap, one of its charges is only metastable, and may lie several eV over a form that gives its carrier to the bands. A layer's band edges are calculated apart, in the same functional on a k-mesh, and lined up by the potential at its inner atoms. They are the bulk material's, and lack a thin layer's confinement, though a monolayer's are those of the lone sheet. A crystal's have r²SCAN's shift from spin–orbit coupling, which nothing else has, and a glass's lie in the tails of its bands. Against 10 measured levels of dangling bonds at Si and SiC under SiO₂, HSE06 was 0.58 eV off on average (28% of the gap). That failed our check, as it did no better between like cases than predicting no change. On Si its +1/0 levels were on average 0.31 eV too low (28%), and its 0/−1 levels 0.13 eV too high (12%). On SiC those of a C adatom over a second-layer C, which may not be the measured centre, were 2.01 eV too high (62%). On the hollow site, which was tried afterwards, its +1/0 level was 0.43 eV too low (13%), and its 0/−1 level 0.92 eV too high (28%). Against 46 measured levels of main-group defects in bulk crystals, placed in the middle of such stacks' channels, HSE06 gave a value for 43, and was 0.13 eV off on average (7% of the gap). That missed our marks, but beat predicting no change between like cases. Against 24 measured levels of transition metals placed likewise, HSE06 was 0.18 eV off on average (13% of the gap). That passed our check. Against 9 measured levels in insulators, which are less surely assigned, HSE06 gave a value for 7, and was 0.54 eV off on average (8% of the insulator's calculated gap), mostly too low. That missed our marks, but beat predicting no change between like cases. Against 36 measured valence offsets at insulators, HSE06 was 0.73 eV off on average (36% of their size), mostly too low. That missed our marks, but beat predicting no change between like cases. HSE06's isotropic hyperfine couplings were a median of 22% from 9 measured ones. That missed our marks, but beat predicting no change between like cases."], "members": [{"member": "5.5 Å into the 4H-SiC from interface 1, 4H-SiC(1-100) under SiO₂ (at Si92, which was bonded to four C)", "HSE06": 3.79, "HISS": 4.12, "r²SCAN": 3.86}, {"member": "2.8 Å into the 4H-SiC from interface 1, 4H-SiC(1-100) under SiO₂ (at Si121, which was bonded to four C)", "note": "A cell of twice the area moves HSE06's energy of charge −2 by +0.15 eV, so the values aren't converged to better than that.", "HSE06": 4.15, "HISS": 4.51, "r²SCAN": 4.18}, {"member": "2.0 Å into the 4H-SiC from interface 1, 4H-SiC(1-100) under SiO₂ (at Si131, which was bonded to four C)", "note": "In HSE06 these atoms have left their sites in the clean stack, by up to 1.9 Å: in charge +2, C133. The energies and levels of such a charge include that rearrangement.", "HSE06": 4.44, "HISS": 4.81, "r²SCAN": 4.48}, {"member": "1.1 Å into the 4H-SiC from interface 1, 4H-SiC(1-100) under SiO₂ (at Si151, which was bonded to three C and one O)", "note": "In HSE06 these atoms have left their sites in the clean stack, by up to 2.1 Å: in charge +2, O209. The energies and levels of such a charge include that rearrangement. In HSE06's charge +2 the defect's rebonding has left Si167 short of a bond, about 4 Å away and 1.7 Å into the amorphous SiO₂ from interface 1, 4H-SiC(1-100) under SiO₂. A carrier on such an atom counts as staying at the defect, but the place given and the model of the images don't follow it there. ", "HSE06": 4.72, "HISS": 5.11, "r²SCAN": 4.83}], "agreement": {"margin": 0.05, "all methods": {"on_each_member's_sign": {"agree": 4, "disagree": 0}, "on_each_pair's_order": {"agree": 6, "disagree": 0}}, "HISS against HSE06": {"on_each_member's_sign": {"agree": 4, "disagree": 0}, "on_each_pair's_order": {"agree": 6, "disagree": 0}, "mean_difference": 0.362, "mean_absolute_difference_as_percent_of_the_mean_size": 8.5, "mean_absolute_difference_in_changes_between_members_as_percent_of_their_mean_size": 6.2}, "r²SCAN against HSE06": {"on_each_member's_sign": {"agree": 4, "disagree": 0}, "on_each_pair's_order": {"agree": 6, "disagree": 0}, "mean_difference": 0.0625, "mean_absolute_difference_as_percent_of_the_mean_size": 1.5, "mean_absolute_difference_in_changes_between_members_as_percent_of_their_mean_size": 8.8}}}, {"quantity": "the level 0/−1, in eV over the valence edge of 4H-SiC", "methods_and_checks": ["Plane-wave PAW DFT, with waves that fade out about a cutoff of 510 eV and end at 561, the one k-point (¼, ¼, ¼) and 0.01 eV of Gaussian smearing. The meta-GGA r²SCAN and the screened hybrid HSE06 each relaxed all the atoms, at a fixed lattice. Each cell is a periodic stack of 200 to 350 atoms or so, and a charge's images are corrected for in a model of layered dielectrics. Each charge has the lowest form that a search found near that site with the charge kept at the defect. Where a level lies outside the stack's gap, one of its charges is only metastable, and may lie several eV over a form that gives its carrier to the bands. A layer's band edges are calculated apart, in the same functional on a k-mesh, and lined up by the potential at its inner atoms. They are the bulk material's, and lack a thin layer's confinement, though a monolayer's are those of the lone sheet. A crystal's have r²SCAN's shift from spin–orbit coupling, which nothing else has, and a glass's lie in the tails of its bands. Against 10 measured levels of dangling bonds at Si and SiC under SiO₂, HSE06 was 0.58 eV off on average (28% of the gap). That failed our check, as it did no better between like cases than predicting no change. On Si its +1/0 levels were on average 0.31 eV too low (28%), and its 0/−1 levels 0.13 eV too high (12%). On SiC those of a C adatom over a second-layer C, which may not be the measured centre, were 2.01 eV too high (62%). On the hollow site, which was tried afterwards, its +1/0 level was 0.43 eV too low (13%), and its 0/−1 level 0.92 eV too high (28%). Against 46 measured levels of main-group defects in bulk crystals, placed in the middle of such stacks' channels, HSE06 gave a value for 43, and was 0.13 eV off on average (7% of the gap). That missed our marks, but beat predicting no change between like cases. Against 24 measured levels of transition metals placed likewise, HSE06 was 0.18 eV off on average (13% of the gap). That passed our check. Against 9 measured levels in insulators, which are less surely assigned, HSE06 gave a value for 7, and was 0.54 eV off on average (8% of the insulator's calculated gap), mostly too low. That missed our marks, but beat predicting no change between like cases. Against 36 measured valence offsets at insulators, HSE06 was 0.73 eV off on average (36% of their size), mostly too low. That missed our marks, but beat predicting no change between like cases. HSE06's isotropic hyperfine couplings were a median of 22% from 9 measured ones. That missed our marks, but beat predicting no change between like cases."], "members": [{"member": "2.8 Å into the 4H-SiC from interface 1, 4H-SiC(1-100) under SiO₂ (at Si121, which was bonded to four C)", "note": "In HSE06 these two charges are never the lowest together. A cell of twice the area moves HSE06's energy of charge −2 by +0.15 eV, so the values aren't converged to better than that.", "HSE06": 3.49, "HISS": 3.83, "TASK": 3.18, "r²SCAN": 2.91}, {"member": "2.0 Å into the 4H-SiC from interface 1, 4H-SiC(1-100) under SiO₂ (at Si131, which was bonded to four C)", "note": "In HSE06 these atoms have left their sites in the clean stack, by up to 1.9 Å: in charge +2, C133. The energies and levels of such a charge include that rearrangement.", "HSE06": 3.08, "HISS": 3.39, "TASK": 2.49, "r²SCAN": 2.51}, {"member": "1.1 Å into the 4H-SiC from interface 1, 4H-SiC(1-100) under SiO₂ (at Si151, which was bonded to three C and one O)", "note": "In HSE06 these two charges are never the lowest together. In HSE06 these atoms have left their sites in the clean stack, by up to 2.1 Å: in charge +2, O209. The energies and levels of such a charge include that rearrangement. In HSE06's charge +2 the defect's rebonding has left Si167 short of a bond, about 4 Å away and 1.7 Å into the amorphous SiO₂ from interface 1, 4H-SiC(1-100) under SiO₂. A carrier on such an atom counts as staying at the defect, but the place given and the model of the images don't follow it there. ", "HSE06": 3.67, "HISS": 4.06, "TASK": 2.99, "r²SCAN": 3.0}], "agreement": {"margin": 0.05, "HISS against HSE06": {"on_each_member's_sign": {"agree": 3, "disagree": 0}, "on_each_pair's_order": {"agree": 3, "disagree": 0}, "mean_difference": 0.347, "mean_absolute_difference_as_percent_of_the_mean_size": 10.2, "mean_absolute_difference_in_changes_between_members_as_percent_of_their_mean_size": 13.6}, "TASK against HSE06": {"on_each_member's_sign": {"agree": 3, "disagree": 0}, "on_each_pair's_order": {"agree": 2, "disagree": 1}, "mean_difference": -0.527, "mean_absolute_difference_as_percent_of_the_mean_size": 15.4, "mean_absolute_difference_in_changes_between_members_as_percent_of_their_mean_size": 62.7}, "r²SCAN against HSE06": {"on_each_member's_sign": {"agree": 3, "disagree": 0}, "on_each_pair's_order": {"agree": 3, "disagree": 0}, "mean_difference": -0.607, "mean_absolute_difference_as_percent_of_the_mean_size": 17.8, "mean_absolute_difference_in_changes_between_members_as_percent_of_their_mean_size": 16.9}}}, {"quantity": "the level 0/−2, in eV over the valence edge of 4H-SiC", "methods_and_checks": ["Plane-wave PAW DFT, with waves that fade out about a cutoff of 510 eV and end at 561, the one k-point (¼, ¼, ¼) and 0.01 eV of Gaussian smearing. The meta-GGA r²SCAN and the screened hybrid HSE06 each relaxed all the atoms, at a fixed lattice. Each cell is a periodic stack of 200 to 350 atoms or so, and a charge's images are corrected for in a model of layered dielectrics. Each charge has the lowest form that a search found near that site with the charge kept at the defect. Where a level lies outside the stack's gap, one of its charges is only metastable, and may lie several eV over a form that gives its carrier to the bands. A layer's band edges are calculated apart, in the same functional on a k-mesh, and lined up by the potential at its inner atoms. They are the bulk material's, and lack a thin layer's confinement, though a monolayer's are those of the lone sheet. A crystal's have r²SCAN's shift from spin–orbit coupling, which nothing else has, and a glass's lie in the tails of its bands. Against 10 measured levels of dangling bonds at Si and SiC under SiO₂, HSE06 was 0.58 eV off on average (28% of the gap). That failed our check, as it did no better between like cases than predicting no change. On Si its +1/0 levels were on average 0.31 eV too low (28%), and its 0/−1 levels 0.13 eV too high (12%). On SiC those of a C adatom over a second-layer C, which may not be the measured centre, were 2.01 eV too high (62%). On the hollow site, which was tried afterwards, its +1/0 level was 0.43 eV too low (13%), and its 0/−1 level 0.92 eV too high (28%). Against 46 measured levels of main-group defects in bulk crystals, placed in the middle of such stacks' channels, HSE06 gave a value for 43, and was 0.13 eV off on average (7% of the gap). That missed our marks, but beat predicting no change between like cases. Against 24 measured levels of transition metals placed likewise, HSE06 was 0.18 eV off on average (13% of the gap). That passed our check. Against 9 measured levels in insulators, which are less surely assigned, HSE06 gave a value for 7, and was 0.54 eV off on average (8% of the insulator's calculated gap), mostly too low. That missed our marks, but beat predicting no change between like cases. Against 36 measured valence offsets at insulators, HSE06 was 0.73 eV off on average (36% of their size), mostly too low. That missed our marks, but beat predicting no change between like cases. HSE06's isotropic hyperfine couplings were a median of 22% from 9 measured ones. That missed our marks, but beat predicting no change between like cases."], "members": [{"member": "2.8 Å into the 4H-SiC from interface 1, 4H-SiC(1-100) under SiO₂ (at Si121, which was bonded to four C)", "note": "A cell of twice the area moves HSE06's energy of charge −2 by +0.15 eV, so the values aren't converged to better than that.", "HSE06": 3.42, "HISS": 3.85, "TASK": 3.13, "r²SCAN": 2.95}, {"member": "1.1 Å into the 4H-SiC from interface 1, 4H-SiC(1-100) under SiO₂ (at Si151, which was bonded to three C and one O)", "note": "In HSE06 these atoms have left their sites in the clean stack, by up to 2.1 Å: in charge +2, O209. The energies and levels of such a charge include that rearrangement. In HSE06's charge +2 the defect's rebonding has left Si167 short of a bond, about 4 Å away and 1.7 Å into the amorphous SiO₂ from interface 1, 4H-SiC(1-100) under SiO₂. A carrier on such an atom counts as staying at the defect, but the place given and the model of the images don't follow it there. ", "HSE06": 3.51, "HISS": 3.95, "TASK": 3.01, "r²SCAN": 2.99}], "agreement": {"margin": 0.05, "HISS against HSE06": {"on_each_member's_sign": {"agree": 2, "disagree": 0}, "on_each_pair's_order": {"agree": 1, "disagree": 0}, "mean_difference": 0.435, "mean_absolute_difference_as_percent_of_the_mean_size": 12.6, "mean_absolute_difference_in_changes_between_members_as_percent_of_their_mean_size": 11.1}, "TASK against HSE06": {"on_each_member's_sign": {"agree": 2, "disagree": 0}, "on_each_pair's_order": {"agree": 0, "disagree": 1}, "mean_difference": -0.395, "mean_absolute_difference_as_percent_of_the_mean_size": 11.4, "mean_absolute_difference_in_changes_between_members_as_percent_of_their_mean_size": 233.3}, "r²SCAN against HSE06": {"on_each_member's_sign": {"agree": 2, "disagree": 0}, "on_each_pair's_order": {"agree": 0, "disagree": 0, "too_close_to_tell": 1}, "mean_difference": -0.495, "mean_absolute_difference_as_percent_of_the_mean_size": 14.3, "mean_absolute_difference_in_changes_between_members_as_percent_of_their_mean_size": 55.6}}}, {"quantity": "the level −1/−2, in eV over the valence edge of 4H-SiC", "methods_and_checks": ["Plane-wave PAW DFT, with waves that fade out about a cutoff of 510 eV and end at 561, the one k-point (¼, ¼, ¼) and 0.01 eV of Gaussian smearing. The meta-GGA r²SCAN and the screened hybrid HSE06 each relaxed all the atoms, at a fixed lattice. Each cell is a periodic stack of 200 to 350 atoms or so, and a charge's images are corrected for in a model of layered dielectrics. Each charge has the lowest form that a search found near that site with the charge kept at the defect. Where a level lies outside the stack's gap, one of its charges is only metastable, and may lie several eV over a form that gives its carrier to the bands. A layer's band edges are calculated apart, in the same functional on a k-mesh, and lined up by the potential at its inner atoms. They are the bulk material's, and lack a thin layer's confinement, though a monolayer's are those of the lone sheet. A crystal's have r²SCAN's shift from spin–orbit coupling, which nothing else has, and a glass's lie in the tails of its bands. Against 10 measured levels of dangling bonds at Si and SiC under SiO₂, HSE06 was 0.58 eV off on average (28% of the gap). That failed our check, as it did no better between like cases than predicting no change. On Si its +1/0 levels were on average 0.31 eV too low (28%), and its 0/−1 levels 0.13 eV too high (12%). On SiC those of a C adatom over a second-layer C, which may not be the measured centre, were 2.01 eV too high (62%). On the hollow site, which was tried afterwards, its +1/0 level was 0.43 eV too low (13%), and its 0/−1 level 0.92 eV too high (28%). Against 46 measured levels of main-group defects in bulk crystals, placed in the middle of such stacks' channels, HSE06 gave a value for 43, and was 0.13 eV off on average (7% of the gap). That missed our marks, but beat predicting no change between like cases. Against 24 measured levels of transition metals placed likewise, HSE06 was 0.18 eV off on average (13% of the gap). That passed our check. Against 9 measured levels in insulators, which are less surely assigned, HSE06 gave a value for 7, and was 0.54 eV off on average (8% of the insulator's calculated gap), mostly too low. That missed our marks, but beat predicting no change between like cases. Against 36 measured valence offsets at insulators, HSE06 was 0.73 eV off on average (36% of their size), mostly too low. That missed our marks, but beat predicting no change between like cases. HSE06's isotropic hyperfine couplings were a median of 22% from 9 measured ones. That missed our marks, but beat predicting no change between like cases."], "members": [{"member": "2.8 Å into the 4H-SiC from interface 1, 4H-SiC(1-100) under SiO₂ (at Si121, which was bonded to four C)", "note": "In HSE06 these two charges are never the lowest together. A cell of twice the area moves HSE06's energy of charge −2 by +0.15 eV, so the values aren't converged to better than that.", "HSE06": 3.36, "HISS": 3.87, "TASK": 3.09, "r²SCAN": 2.98}, {"member": "2.0 Å into the 4H-SiC from interface 1, 4H-SiC(1-100) under SiO₂ (at Si131, which was bonded to four C)", "note": "In HSE06 these atoms have left their sites in the clean stack, by up to 1.9 Å: in charge +2, C133. The energies and levels of such a charge include that rearrangement.", "HSE06": 3.51, "HISS": 4.02, "TASK": 3.25, "r²SCAN": 3.14}, {"member": "1.1 Å into the 4H-SiC from interface 1, 4H-SiC(1-100) under SiO₂ (at Si151, which was bonded to three C and one O)", "note": "In HSE06 these two charges are never the lowest together. In HSE06 these atoms have left their sites in the clean stack, by up to 2.1 Å: in charge +2, O209. The energies and levels of such a charge include that rearrangement. In HSE06's charge +2 the defect's rebonding has left Si167 short of a bond, about 4 Å away and 1.7 Å into the amorphous SiO₂ from interface 1, 4H-SiC(1-100) under SiO₂. A carrier on such an atom counts as staying at the defect, but the place given and the model of the images don't follow it there. ", "HSE06": 3.34, "HISS": 3.85, "TASK": 3.03, "r²SCAN": 2.99}], "agreement": {"margin": 0.05, "HISS against HSE06": {"on_each_member's_sign": {"agree": 3, "disagree": 0}, "on_each_pair's_order": {"agree": 2, "disagree": 0, "too_close_to_tell": 1}, "mean_difference": 0.51, "mean_absolute_difference_as_percent_of_the_mean_size": 15.0, "mean_absolute_difference_in_changes_between_members_as_percent_of_their_mean_size": 0.0}, "TASK against HSE06": {"on_each_member's_sign": {"agree": 3, "disagree": 0}, "on_each_pair's_order": {"agree": 2, "disagree": 0, "too_close_to_tell": 1}, "mean_difference": -0.28, "mean_absolute_difference_as_percent_of_the_mean_size": 8.2, "mean_absolute_difference_in_changes_between_members_as_percent_of_their_mean_size": 29.4}, "r²SCAN against HSE06": {"on_each_member's_sign": {"agree": 3, "disagree": 0}, "on_each_pair's_order": {"agree": 2, "disagree": 0, "too_close_to_tell": 1}, "mean_difference": -0.367, "mean_absolute_difference_as_percent_of_the_mean_size": 10.8, "mean_absolute_difference_in_changes_between_members_as_percent_of_their_mean_size": 17.6}}}, {"quantity": "the formation energy of charge −1, in eV, with atoms exchanged with their elements and the Fermi level at the valence edge of 4H-SiC", "methods_and_checks": ["Plane-wave PAW DFT, with waves that fade out about a cutoff of 510 eV and end at 561, the one k-point (¼, ¼, ¼) and 0.01 eV of Gaussian smearing. The meta-GGA r²SCAN and the screened hybrid HSE06 each relaxed all the atoms, at a fixed lattice. Each cell is a periodic stack of 200 to 350 atoms or so, and a charge's images are corrected for in a model of layered dielectrics. Each charge has the lowest form that a search found near that site with the charge kept at the defect. Where a level lies outside the stack's gap, one of its charges is only metastable, and may lie several eV over a form that gives its carrier to the bands. A layer's band edges are calculated apart, in the same functional on a k-mesh, and lined up by the potential at its inner atoms. They are the bulk material's, and lack a thin layer's confinement, though a monolayer's are those of the lone sheet. A crystal's have r²SCAN's shift from spin–orbit coupling, which nothing else has, and a glass's lie in the tails of its bands. Against 10 measured levels of dangling bonds at Si and SiC under SiO₂, HSE06 was 0.58 eV off on average (28% of the gap). That failed our check, as it did no better between like cases than predicting no change. On Si its +1/0 levels were on average 0.31 eV too low (28%), and its 0/−1 levels 0.13 eV too high (12%). On SiC those of a C adatom over a second-layer C, which may not be the measured centre, were 2.01 eV too high (62%). On the hollow site, which was tried afterwards, its +1/0 level was 0.43 eV too low (13%), and its 0/−1 level 0.92 eV too high (28%). Against 46 measured levels of main-group defects in bulk crystals, placed in the middle of such stacks' channels, HSE06 gave a value for 43, and was 0.13 eV off on average (7% of the gap). That missed our marks, but beat predicting no change between like cases. Against 24 measured levels of transition metals placed likewise, HSE06 was 0.18 eV off on average (13% of the gap). That passed our check. Against 9 measured levels in insulators, which are less surely assigned, HSE06 gave a value for 7, and was 0.54 eV off on average (8% of the insulator's calculated gap), mostly too low. That missed our marks, but beat predicting no change between like cases. Against 36 measured valence offsets at insulators, HSE06 was 0.73 eV off on average (36% of their size), mostly too low. That missed our marks, but beat predicting no change between like cases. HSE06's isotropic hyperfine couplings were a median of 22% from 9 measured ones. That missed our marks, but beat predicting no change between like cases."], "members": [{"member": "2.8 Å into the 4H-SiC from interface 1, 4H-SiC(1-100) under SiO₂ (at Si121, which was bonded to four C)", "note": "A cell of twice the area moves HSE06's energy of charge −2 by +0.15 eV, so the values aren't converged to better than that.", "HSE06": 7.64, "HISS": 8.34, "r²SCAN": 7.09}, {"member": "2.0 Å into the 4H-SiC from interface 1, 4H-SiC(1-100) under SiO₂ (at Si131, which was bonded to four C)", "note": "In HSE06 these atoms have left their sites in the clean stack, by up to 1.9 Å: in charge +2, C133. The energies and levels of such a charge include that rearrangement.", "HSE06": 7.52, "HISS": 8.2, "r²SCAN": 6.98}, {"member": "1.1 Å into the 4H-SiC from interface 1, 4H-SiC(1-100) under SiO₂ (at Si151, which was bonded to three C and one O)", "note": "In HSE06 these atoms have left their sites in the clean stack, by up to 2.1 Å: in charge +2, O209. The energies and levels of such a charge include that rearrangement. In HSE06's charge +2 the defect's rebonding has left Si167 short of a bond, about 4 Å away and 1.7 Å into the amorphous SiO₂ from interface 1, 4H-SiC(1-100) under SiO₂. A carrier on such an atom counts as staying at the defect, but the place given and the model of the images don't follow it there. ", "HSE06": 8.39, "HISS": 9.16, "r²SCAN": 7.83}], "agreement": {"margin": 0.05, "all methods": {"on_each_member's_sign": {"agree": 3, "disagree": 0}, "on_each_pair's_order": {"agree": 3, "disagree": 0}}, "HISS against HSE06": {"on_each_member's_sign": {"agree": 3, "disagree": 0}, "on_each_pair's_order": {"agree": 3, "disagree": 0}, "mean_difference": 0.717, "mean_absolute_difference_as_percent_of_the_mean_size": 9.1, "mean_absolute_difference_in_changes_between_members_as_percent_of_their_mean_size": 10.3}, "r²SCAN against HSE06": {"on_each_member's_sign": {"agree": 3, "disagree": 0}, "on_each_pair's_order": {"agree": 3, "disagree": 0}, "mean_difference": -0.55, "mean_absolute_difference_as_percent_of_the_mean_size": 7.0, "mean_absolute_difference_in_changes_between_members_as_percent_of_their_mean_size": 2.3}}}, {"quantity": "the formation energy of charge −2, in eV, with atoms exchanged with their elements and the Fermi level at the valence edge of 4H-SiC", "methods_and_checks": ["Plane-wave PAW DFT, with waves that fade out about a cutoff of 510 eV and end at 561, the one k-point (¼, ¼, ¼) and 0.01 eV of Gaussian smearing. The meta-GGA r²SCAN and the screened hybrid HSE06 each relaxed all the atoms, at a fixed lattice. Each cell is a periodic stack of 200 to 350 atoms or so, and a charge's images are corrected for in a model of layered dielectrics. Each charge has the lowest form that a search found near that site with the charge kept at the defect. Where a level lies outside the stack's gap, one of its charges is only metastable, and may lie several eV over a form that gives its carrier to the bands. A layer's band edges are calculated apart, in the same functional on a k-mesh, and lined up by the potential at its inner atoms. They are the bulk material's, and lack a thin layer's confinement, though a monolayer's are those of the lone sheet. A crystal's have r²SCAN's shift from spin–orbit coupling, which nothing else has, and a glass's lie in the tails of its bands. Against 10 measured levels of dangling bonds at Si and SiC under SiO₂, HSE06 was 0.58 eV off on average (28% of the gap). That failed our check, as it did no better between like cases than predicting no change. On Si its +1/0 levels were on average 0.31 eV too low (28%), and its 0/−1 levels 0.13 eV too high (12%). On SiC those of a C adatom over a second-layer C, which may not be the measured centre, were 2.01 eV too high (62%). On the hollow site, which was tried afterwards, its +1/0 level was 0.43 eV too low (13%), and its 0/−1 level 0.92 eV too high (28%). Against 46 measured levels of main-group defects in bulk crystals, placed in the middle of such stacks' channels, HSE06 gave a value for 43, and was 0.13 eV off on average (7% of the gap). That missed our marks, but beat predicting no change between like cases. Against 24 measured levels of transition metals placed likewise, HSE06 was 0.18 eV off on average (13% of the gap). That passed our check. Against 9 measured levels in insulators, which are less surely assigned, HSE06 gave a value for 7, and was 0.54 eV off on average (8% of the insulator's calculated gap), mostly too low. That missed our marks, but beat predicting no change between like cases. Against 36 measured valence offsets at insulators, HSE06 was 0.73 eV off on average (36% of their size), mostly too low. That missed our marks, but beat predicting no change between like cases. HSE06's isotropic hyperfine couplings were a median of 22% from 9 measured ones. That missed our marks, but beat predicting no change between like cases."], "members": [{"member": "2.8 Å into the 4H-SiC from interface 1, 4H-SiC(1-100) under SiO₂ (at Si121, which was bonded to four C)", "note": "A cell of twice the area moves HSE06's energy of charge −2 by +0.15 eV, so the values aren't converged to better than that.", "HSE06": 11.0, "HISS": 12.21, "r²SCAN": 10.07}, {"member": "2.0 Å into the 4H-SiC from interface 1, 4H-SiC(1-100) under SiO₂ (at Si131, which was bonded to four C)", "note": "In HSE06 these atoms have left their sites in the clean stack, by up to 1.9 Å: in charge +2, C133. The energies and levels of such a charge include that rearrangement.", "HSE06": 11.03, "HISS": 12.22, "r²SCAN": 10.13}, {"member": "1.1 Å into the 4H-SiC from interface 1, 4H-SiC(1-100) under SiO₂ (at Si151, which was bonded to three C and one O)", "note": "In HSE06 these atoms have left their sites in the clean stack, by up to 2.1 Å: in charge +2, O209. The energies and levels of such a charge include that rearrangement. In HSE06's charge +2 the defect's rebonding has left Si167 short of a bond, about 4 Å away and 1.7 Å into the amorphous SiO₂ from interface 1, 4H-SiC(1-100) under SiO₂. A carrier on such an atom counts as staying at the defect, but the place given and the model of the images don't follow it there. ", "HSE06": 11.73, "HISS": 13.02, "r²SCAN": 10.81}], "agreement": {"margin": 0.05, "all methods": {"on_each_member's_sign": {"agree": 3, "disagree": 0}, "on_each_pair's_order": {"agree": 2, "disagree": 0, "too_close_to_tell": 1}}, "HISS against HSE06": {"on_each_member's_sign": {"agree": 3, "disagree": 0}, "on_each_pair's_order": {"agree": 2, "disagree": 0, "too_close_to_tell": 1}, "mean_difference": 1.23, "mean_absolute_difference_as_percent_of_the_mean_size": 10.9, "mean_absolute_difference_in_changes_between_members_as_percent_of_their_mean_size": 13.7}, "r²SCAN against HSE06": {"on_each_member's_sign": {"agree": 3, "disagree": 0}, "on_each_pair's_order": {"agree": 2, "disagree": 0, "too_close_to_tell": 1}, "mean_difference": -0.917, "mean_absolute_difference_as_percent_of_the_mean_size": 8.1, "mean_absolute_difference_in_changes_between_members_as_percent_of_their_mean_size": 4.1}}}, {"quantity": "the level +2/+1, in eV over the valence edge of 4H-SiC", "methods_and_checks": ["Plane-wave PAW DFT, with waves that fade out about a cutoff of 510 eV and end at 561, the one k-point (¼, ¼, ¼) and 0.01 eV of Gaussian smearing. The meta-GGA r²SCAN and the screened hybrid HSE06 each relaxed all the atoms, at a fixed lattice. Each cell is a periodic stack of 200 to 350 atoms or so, and a charge's images are corrected for in a model of layered dielectrics. Each charge has the lowest form that a search found near that site with the charge kept at the defect. Where a level lies outside the stack's gap, one of its charges is only metastable, and may lie several eV over a form that gives its carrier to the bands. A layer's band edges are calculated apart, in the same functional on a k-mesh, and lined up by the potential at its inner atoms. They are the bulk material's, and lack a thin layer's confinement, though a monolayer's are those of the lone sheet. A crystal's have r²SCAN's shift from spin–orbit coupling, which nothing else has, and a glass's lie in the tails of its bands. Against 10 measured levels of dangling bonds at Si and SiC under SiO₂, HSE06 was 0.58 eV off on average (28% of the gap). That failed our check, as it did no better between like cases than predicting no change. On Si its +1/0 levels were on average 0.31 eV too low (28%), and its 0/−1 levels 0.13 eV too high (12%). On SiC those of a C adatom over a second-layer C, which may not be the measured centre, were 2.01 eV too high (62%). On the hollow site, which was tried afterwards, its +1/0 level was 0.43 eV too low (13%), and its 0/−1 level 0.92 eV too high (28%). Against 46 measured levels of main-group defects in bulk crystals, placed in the middle of such stacks' channels, HSE06 gave a value for 43, and was 0.13 eV off on average (7% of the gap). That missed our marks, but beat predicting no change between like cases. Against 24 measured levels of transition metals placed likewise, HSE06 was 0.18 eV off on average (13% of the gap). That passed our check. Against 9 measured levels in insulators, which are less surely assigned, HSE06 gave a value for 7, and was 0.54 eV off on average (8% of the insulator's calculated gap), mostly too low. That missed our marks, but beat predicting no change between like cases. Against 36 measured valence offsets at insulators, HSE06 was 0.73 eV off on average (36% of their size), mostly too low. That missed our marks, but beat predicting no change between like cases. HSE06's isotropic hyperfine couplings were a median of 22% from 9 measured ones. That missed our marks, but beat predicting no change between like cases."], "members": [{"member": "2.0 Å into the 4H-SiC from interface 1, 4H-SiC(1-100) under SiO₂ (at Si131, which was bonded to four C)", "note": "In HSE06 these atoms have left their sites in the clean stack, by up to 1.9 Å: in charge +2, C133. The energies and levels of such a charge include that rearrangement.", "HSE06": -0.92, "HISS": -0.91, "TASK": -1.76, "r²SCAN": -1.4}, {"member": "1.1 Å into the 4H-SiC from interface 1, 4H-SiC(1-100) under SiO₂ (at Si151, which was bonded to three C and one O)", "note": "In HSE06 these two charges are never the lowest together. In HSE06 these atoms have left their sites in the clean stack, by up to 2.1 Å: in charge +2, O209. The energies and levels of such a charge include that rearrangement. In HSE06's charge +2 the defect's rebonding has left Si167 short of a bond, about 4 Å away and 1.7 Å into the amorphous SiO₂ from interface 1, 4H-SiC(1-100) under SiO₂. A carrier on such an atom counts as staying at the defect, but the place given and the model of the images don't follow it there. ", "HSE06": 0.19, "HISS": 0.37, "TASK": -0.65, "r²SCAN": -0.39}], "agreement": {"margin": 0.05, "HISS against HSE06": {"on_each_member's_sign": {"agree": 2, "disagree": 0}, "on_each_pair's_order": {"agree": 1, "disagree": 0}, "mean_difference": 0.095, "mean_absolute_difference_as_percent_of_the_mean_size": 17.1, "mean_absolute_difference_in_changes_between_members_as_percent_of_their_mean_size": 15.3}, "TASK against HSE06": {"on_each_member's_sign": {"agree": 1, "disagree": 1}, "on_each_pair's_order": {"agree": 1, "disagree": 0}, "mean_difference": -0.84, "mean_absolute_difference_as_percent_of_the_mean_size": 151.4, "mean_absolute_difference_in_changes_between_members_as_percent_of_their_mean_size": 0.0}, "r²SCAN against HSE06": {"on_each_member's_sign": {"agree": 1, "disagree": 1}, "on_each_pair's_order": {"agree": 1, "disagree": 0}, "mean_difference": -0.53, "mean_absolute_difference_as_percent_of_the_mean_size": 95.5, "mean_absolute_difference_in_changes_between_members_as_percent_of_their_mean_size": 9.0}}}, {"quantity": "the level +1/0, in eV over the valence edge of 4H-SiC", "methods_and_checks": ["Plane-wave PAW DFT, with waves that fade out about a cutoff of 510 eV and end at 561, the one k-point (¼, ¼, ¼) and 0.01 eV of Gaussian smearing. The meta-GGA r²SCAN and the screened hybrid HSE06 each relaxed all the atoms, at a fixed lattice. Each cell is a periodic stack of 200 to 350 atoms or so, and a charge's images are corrected for in a model of layered dielectrics. Each charge has the lowest form that a search found near that site with the charge kept at the defect. Where a level lies outside the stack's gap, one of its charges is only metastable, and may lie several eV over a form that gives its carrier to the bands. A layer's band edges are calculated apart, in the same functional on a k-mesh, and lined up by the potential at its inner atoms. They are the bulk material's, and lack a thin layer's confinement, though a monolayer's are those of the lone sheet. A crystal's have r²SCAN's shift from spin–orbit coupling, which nothing else has, and a glass's lie in the tails of its bands. Against 10 measured levels of dangling bonds at Si and SiC under SiO₂, HSE06 was 0.58 eV off on average (28% of the gap). That failed our check, as it did no better between like cases than predicting no change. On Si its +1/0 levels were on average 0.31 eV too low (28%), and its 0/−1 levels 0.13 eV too high (12%). On SiC those of a C adatom over a second-layer C, which may not be the measured centre, were 2.01 eV too high (62%). On the hollow site, which was tried afterwards, its +1/0 level was 0.43 eV too low (13%), and its 0/−1 level 0.92 eV too high (28%). Against 46 measured levels of main-group defects in bulk crystals, placed in the middle of such stacks' channels, HSE06 gave a value for 43, and was 0.13 eV off on average (7% of the gap). That missed our marks, but beat predicting no change between like cases. Against 24 measured levels of transition metals placed likewise, HSE06 was 0.18 eV off on average (13% of the gap). That passed our check. Against 9 measured levels in insulators, which are less surely assigned, HSE06 gave a value for 7, and was 0.54 eV off on average (8% of the insulator's calculated gap), mostly too low. That missed our marks, but beat predicting no change between like cases. Against 36 measured valence offsets at insulators, HSE06 was 0.73 eV off on average (36% of their size), mostly too low. That missed our marks, but beat predicting no change between like cases. HSE06's isotropic hyperfine couplings were a median of 22% from 9 measured ones. That missed our marks, but beat predicting no change between like cases."], "members": [{"member": "2.0 Å into the 4H-SiC from interface 1, 4H-SiC(1-100) under SiO₂ (at Si131, which was bonded to four C)", "note": "In HSE06 these atoms have left their sites in the clean stack, by up to 1.9 Å: in charge +2, C133. The energies and levels of such a charge include that rearrangement.", "HSE06": 0.44, "HISS": 0.79, "TASK": 0.47, "r²SCAN": 0.26}, {"member": "1.1 Å into the 4H-SiC from interface 1, 4H-SiC(1-100) under SiO₂ (at Si151, which was bonded to three C and one O)", "note": "In HSE06 these two charges are never the lowest together. In HSE06 these atoms have left their sites in the clean stack, by up to 2.1 Å: in charge +2, O209. The energies and levels of such a charge include that rearrangement. In HSE06's charge +2 the defect's rebonding has left Si167 short of a bond, about 4 Å away and 1.7 Å into the amorphous SiO₂ from interface 1, 4H-SiC(1-100) under SiO₂. A carrier on such an atom counts as staying at the defect, but the place given and the model of the images don't follow it there. ", "HSE06": -0.18, "HISS": 0.17, "TASK": -0.38, "r²SCAN": -0.39}], "agreement": {"margin": 0.05, "HISS against HSE06": {"on_each_member's_sign": {"agree": 1, "disagree": 1}, "on_each_pair's_order": {"agree": 1, "disagree": 0}, "mean_difference": 0.35, "mean_absolute_difference_as_percent_of_the_mean_size": 112.9, "mean_absolute_difference_in_changes_between_members_as_percent_of_their_mean_size": 0.0}, "TASK against HSE06": {"on_each_member's_sign": {"agree": 2, "disagree": 0}, "on_each_pair's_order": {"agree": 1, "disagree": 0}, "mean_difference": -0.085, "mean_absolute_difference_as_percent_of_the_mean_size": 37.1, "mean_absolute_difference_in_changes_between_members_as_percent_of_their_mean_size": 37.1}, "r²SCAN against HSE06": {"on_each_member's_sign": {"agree": 2, "disagree": 0}, "on_each_pair's_order": {"agree": 1, "disagree": 0}, "mean_difference": -0.195, "mean_absolute_difference_as_percent_of_the_mean_size": 62.9, "mean_absolute_difference_in_changes_between_members_as_percent_of_their_mean_size": 4.8}}}, {"quantity": "the formation energy of charge +2, in eV, with atoms exchanged with their elements and the Fermi level at the valence edge of 4H-SiC", "methods_and_checks": ["Plane-wave PAW DFT, with waves that fade out about a cutoff of 510 eV and end at 561, the one k-point (¼, ¼, ¼) and 0.01 eV of Gaussian smearing. The meta-GGA r²SCAN and the screened hybrid HSE06 each relaxed all the atoms, at a fixed lattice. Each cell is a periodic stack of 200 to 350 atoms or so, and a charge's images are corrected for in a model of layered dielectrics. Each charge has the lowest form that a search found near that site with the charge kept at the defect. Where a level lies outside the stack's gap, one of its charges is only metastable, and may lie several eV over a form that gives its carrier to the bands. A layer's band edges are calculated apart, in the same functional on a k-mesh, and lined up by the potential at its inner atoms. They are the bulk material's, and lack a thin layer's confinement, though a monolayer's are those of the lone sheet. A crystal's have r²SCAN's shift from spin–orbit coupling, which nothing else has, and a glass's lie in the tails of its bands. Against 10 measured levels of dangling bonds at Si and SiC under SiO₂, HSE06 was 0.58 eV off on average (28% of the gap). That failed our check, as it did no better between like cases than predicting no change. On Si its +1/0 levels were on average 0.31 eV too low (28%), and its 0/−1 levels 0.13 eV too high (12%). On SiC those of a C adatom over a second-layer C, which may not be the measured centre, were 2.01 eV too high (62%). On the hollow site, which was tried afterwards, its +1/0 level was 0.43 eV too low (13%), and its 0/−1 level 0.92 eV too high (28%). Against 46 measured levels of main-group defects in bulk crystals, placed in the middle of such stacks' channels, HSE06 gave a value for 43, and was 0.13 eV off on average (7% of the gap). That missed our marks, but beat predicting no change between like cases. Against 24 measured levels of transition metals placed likewise, HSE06 was 0.18 eV off on average (13% of the gap). That passed our check. Against 9 measured levels in insulators, which are less surely assigned, HSE06 gave a value for 7, and was 0.54 eV off on average (8% of the insulator's calculated gap), mostly too low. That missed our marks, but beat predicting no change between like cases. Against 36 measured valence offsets at insulators, HSE06 was 0.73 eV off on average (36% of their size), mostly too low. That missed our marks, but beat predicting no change between like cases. HSE06's isotropic hyperfine couplings were a median of 22% from 9 measured ones. That missed our marks, but beat predicting no change between like cases."], "members": [{"member": "2.0 Å into the 4H-SiC from interface 1, 4H-SiC(1-100) under SiO₂ (at Si131, which was bonded to four C)", "note": "In HSE06 these atoms have left their sites in the clean stack, by up to 1.9 Å: in charge +2, C133. The energies and levels of such a charge include that rearrangement.", "HSE06": 4.92, "HISS": 4.93, "r²SCAN": 5.62}, {"member": "1.1 Å into the 4H-SiC from interface 1, 4H-SiC(1-100) under SiO₂ (at Si151, which was bonded to three C and one O)", "note": "In HSE06 these atoms have left their sites in the clean stack, by up to 2.1 Å: in charge +2, O209. The energies and levels of such a charge include that rearrangement. In HSE06's charge +2 the defect's rebonding has left Si167 short of a bond, about 4 Å away and 1.7 Å into the amorphous SiO₂ from interface 1, 4H-SiC(1-100) under SiO₂. A carrier on such an atom counts as staying at the defect, but the place given and the model of the images don't follow it there. ", "HSE06": 4.72, "HISS": 4.57, "r²SCAN": 5.61}], "agreement": {"margin": 0.05, "all methods": {"on_each_member's_sign": {"agree": 2, "disagree": 0}, "on_each_pair's_order": {"agree": 0, "disagree": 0, "too_close_to_tell": 1}}, "HISS against HSE06": {"on_each_member's_sign": {"agree": 2, "disagree": 0}, "on_each_pair's_order": {"agree": 1, "disagree": 0}, "mean_difference": -0.07, "mean_absolute_difference_as_percent_of_the_mean_size": 1.7, "mean_absolute_difference_in_changes_between_members_as_percent_of_their_mean_size": 80.0}, "r²SCAN against HSE06": {"on_each_member's_sign": {"agree": 2, "disagree": 0}, "on_each_pair's_order": {"agree": 0, "disagree": 0, "too_close_to_tell": 1}, "mean_difference": 0.795, "mean_absolute_difference_as_percent_of_the_mean_size": 16.5, "mean_absolute_difference_in_changes_between_members_as_percent_of_their_mean_size": 95.0}}}, {"quantity": "the formation energy of charge +1, in eV, with atoms exchanged with their elements and the Fermi level at the valence edge of 4H-SiC", "methods_and_checks": ["Plane-wave PAW DFT, with waves that fade out about a cutoff of 510 eV and end at 561, the one k-point (¼, ¼, ¼) and 0.01 eV of Gaussian smearing. The meta-GGA r²SCAN and the screened hybrid HSE06 each relaxed all the atoms, at a fixed lattice. Each cell is a periodic stack of 200 to 350 atoms or so, and a charge's images are corrected for in a model of layered dielectrics. Each charge has the lowest form that a search found near that site with the charge kept at the defect. Where a level lies outside the stack's gap, one of its charges is only metastable, and may lie several eV over a form that gives its carrier to the bands. A layer's band edges are calculated apart, in the same functional on a k-mesh, and lined up by the potential at its inner atoms. They are the bulk material's, and lack a thin layer's confinement, though a monolayer's are those of the lone sheet. A crystal's have r²SCAN's shift from spin–orbit coupling, which nothing else has, and a glass's lie in the tails of its bands. Against 10 measured levels of dangling bonds at Si and SiC under SiO₂, HSE06 was 0.58 eV off on average (28% of the gap). That failed our check, as it did no better between like cases than predicting no change. On Si its +1/0 levels were on average 0.31 eV too low (28%), and its 0/−1 levels 0.13 eV too high (12%). On SiC those of a C adatom over a second-layer C, which may not be the measured centre, were 2.01 eV too high (62%). On the hollow site, which was tried afterwards, its +1/0 level was 0.43 eV too low (13%), and its 0/−1 level 0.92 eV too high (28%). Against 46 measured levels of main-group defects in bulk crystals, placed in the middle of such stacks' channels, HSE06 gave a value for 43, and was 0.13 eV off on average (7% of the gap). That missed our marks, but beat predicting no change between like cases. Against 24 measured levels of transition metals placed likewise, HSE06 was 0.18 eV off on average (13% of the gap). That passed our check. Against 9 measured levels in insulators, which are less surely assigned, HSE06 gave a value for 7, and was 0.54 eV off on average (8% of the insulator's calculated gap), mostly too low. That missed our marks, but beat predicting no change between like cases. Against 36 measured valence offsets at insulators, HSE06 was 0.73 eV off on average (36% of their size), mostly too low. That missed our marks, but beat predicting no change between like cases. HSE06's isotropic hyperfine couplings were a median of 22% from 9 measured ones. That missed our marks, but beat predicting no change between like cases."], "members": [{"member": "2.0 Å into the 4H-SiC from interface 1, 4H-SiC(1-100) under SiO₂ (at Si131, which was bonded to four C)", "note": "In HSE06 these atoms have left their sites in the clean stack, by up to 1.9 Å: in charge +2, C133. The energies and levels of such a charge include that rearrangement.", "HSE06": 3.99, "HISS": 4.02, "r²SCAN": 4.21}, {"member": "1.1 Å into the 4H-SiC from interface 1, 4H-SiC(1-100) under SiO₂ (at Si151, which was bonded to three C and one O)", "note": "In HSE06 these atoms have left their sites in the clean stack, by up to 2.1 Å: in charge +2, O209. The energies and levels of such a charge include that rearrangement. In HSE06's charge +2 the defect's rebonding has left Si167 short of a bond, about 4 Å away and 1.7 Å into the amorphous SiO₂ from interface 1, 4H-SiC(1-100) under SiO₂. A carrier on such an atom counts as staying at the defect, but the place given and the model of the images don't follow it there. ", "HSE06": 4.9, "HISS": 4.94, "r²SCAN": 5.22}], "agreement": {"margin": 0.05, "all methods": {"on_each_member's_sign": {"agree": 2, "disagree": 0}, "on_each_pair's_order": {"agree": 1, "disagree": 0}}, "HISS against HSE06": {"on_each_member's_sign": {"agree": 2, "disagree": 0}, "on_each_pair's_order": {"agree": 1, "disagree": 0}, "mean_difference": 0.035, "mean_absolute_difference_as_percent_of_the_mean_size": 0.8, "mean_absolute_difference_in_changes_between_members_as_percent_of_their_mean_size": 1.1}, "r²SCAN against HSE06": {"on_each_member's_sign": {"agree": 2, "disagree": 0}, "on_each_pair's_order": {"agree": 1, "disagree": 0}, "mean_difference": 0.27, "mean_absolute_difference_as_percent_of_the_mean_size": 6.1, "mean_absolute_difference_in_changes_between_members_as_percent_of_their_mean_size": 11.0}}}]}